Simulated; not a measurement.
{"material": "amorphous SiO₂/largely crystalline HfO₂ with an oxide layer of 75% Ca and 25% Sr", "family": "dipole layers between amorphous silica and largely crystalline hafnia", "design": {"dopant": "Sr", "codopant": "Ca", "share": 75}, "added_cations_1e14_per_cm2": {"Ca": 5.44, "Sr": 1.81}, "method": "Learned potentials made this structure. NEP89 quenched the two films, and PET-MAD relaxed them, and then, with every mass set to 25 u, melted the middle of the stack at 5000 K, held it at 3200 K for 4.5 ps, cooled it to 1400 K in 9 ps and then to 100 K, and relaxed it. r²SCAN at 500 eV (PAW, Γ point, dipole correction) then relaxed it for up to 12 steps, towards 0.12 eV/Å. Atoms tagged 0 stayed where the potentials put them, and those tagged 2 moved as one body. The undoped stacks' and crystalline oxides' values were calculated beforehand in the DFT code, with the same PAW files. A threshold shift is the vacuum step of a blank, which is the same stack with a layer of HfO₂, less this stack's.", "check_against_measurements": "This method missed its check: for six elements, differences between mean shifts were 0.32 V off, where 0.25 was allowed and predicting no change gives 0.44. That supports a large change's direction, and not its size. The other quantities are unchecked. No measured shift was compared for Ca. Measured with Sr alone, in other stacks: the most negative of five caps of unknown dose (Kirsch et al., Applied Physics Letters, 2008), whose shifts were 0.25 to 0.6 V in size (Sivasubramani et al., VLSI Symposium 2007).", "limits": "There is no silicon channel, gate metal or fixed charge, and the layer was put at the interface by hand. The potentials have no explicit long-range electrostatics. PET-MAD's energies favour large dipoles more than r²SCAN's do, so it probably exaggerates differences between layers. The slab's free faces can set its gap. The melt's height is fixed by an assumed volume for each oxide, which the added thickness mostly repeats.", "note": "This is one small glass. Its step scatters from glass to glass by 0.6 to 1.2 V, depending on the layer, so only the mean of many is a prediction. A state's shares are as the DFT code divides it among the atoms, and another division would give other shares.", "zero_of_the_shifts": "The blank only adds HfO₂ to HfO₂, which should shift nothing, yet its vacuum step lies 0.26 ± 0.05 V from that of the stack with no layer, for an unknown cause. So the zero of these shifts is unsure by about that much, and those from the blank were mostly more negative than the measured ones.", "threshold_shift_of_all_cells_V": {"mean": -0.994, "standard_error": 0.088, "cells": 128, "mean_from_the_stack_with_no_layer": -0.729}, "r2SCAN": {"vacuum_step_hafnia_less_silica_eV": 1.187, "slab_gap_eV": 2.86, "highest_filled_state_shares": {"O": 0.94, "Si": 0.0, "Hf": 0.05, "Ca": 0.01, "Sr": 0.0}, "lowest_empty_state_shares": {"O": 0.7, "Si": 0.25, "Hf": 0.0, "Ca": 0.0, "Sr": 0.05}, "threshold_shift_V": -2.649, "largest_force_left_eV_per_angstrom": 0.233, "dopants": {"Ca": {"effective_coordination_number": 5.14, "oxygen_bond_angstrom": 2.365, "share_of_its_oxygens_on_Si": 0.3, "share_of_its_oxygens_on_Hf": 0.7}, "Sr": {"effective_coordination_number": 5.18, "oxygen_bond_angstrom": 2.495, "share_of_its_oxygens_on_Si": 0.92, "share_of_its_oxygens_on_Hf": 0.17}}, "Si_O_Si_bridges": 43, "oxygens_on_one_Si": 10, "O_O_bonds": 0}, "structure_from_the_learned_potentials": {"cell_angstrom": [10.5, 10.5, 29.0], "elements": "O Si O O O O O O O O O O O Si Si Si O O Si Si O O O O Si Si O Si Si O Si O Si O O O O Si O Si Si O O O Si O O O O O Si O O O O O O O Si O Si O Si O O Si Si Si Si O O O Hf O O Hf Hf O O O O O O O O O O O O Hf O O O Hf O Hf O O O O O O Hf O Hf O O Hf Hf Hf O O Hf O O O Hf Hf O O O O Hf O Hf Hf O Hf O Hf O Hf O O Hf Hf O O O Hf O O O Hf O O O Ca O Ca Sr Ca Sr O Ca O Ca O Ca O", "tags": "0110011100010000110011011111000110010011100000101001011000011110001100111112112222211121222111121121222111221121222211221121212211222112221112121111111111111111", "positions_angstrom": [[9.02, 7.674, 6.217], [7.537, 9.881, 12.229], [3.584, 6.356, 10.583], [6.569, 7.898, 8.827], [5.704, 0.952, 7.868], [3.364, 9.988, 12.458], [7.884, 8.528, 12.997], [8.834, 0.426, 12.174], [7.184, 9.766, 6.279], [5.627, 4.313, 5.651], [6.888, 3.154, 7.535], [9.463, 2.602, 13.436], [9.786, 10.264, 6.176], [10.114, 6.482, 6.555], [3.222, 9.884, 6.497], [6.782, 3.162, 5.907], [10.24, 6.582, 13.161], [0.934, 8.778, 12.429], [4.653, 4.762, 6.916], [9.652, 3.538, 6.191], [5.976, 5.938, 10.64], [1.118, 6.761, 10.887], [3.261, 10.345, 8.049], [5.582, 2.418, 9.926], [4.626, 5.431, 11.454], [2.183, 6.022, 9.897], [1.733, 10.011, 10.384], [1.068, 7.137, 12.528], [9.175, 4.836, 8.813], [6.327, 1.685, 5.417], [5.993, 0.391, 6.344], [7.188, 9.79, 10.595], [1.801, 10.077, 12.087], [0.166, 2.249, 6.05], [3.303, 5.57, 6.492], [1.268, 4.174, 12.227], [5.41, 5.811, 7.882], [2.508, 6.942, 6.909], [2.949, 1.684, 9.809], [4.131, 2.433, 10.677], [7.764, 8.681, 9.602], [2.224, 7.022, 8.501], [3.272, 8.268, 6.416], [9.987, 6.098, 8.147], [8.67, 9.215, 6.707], [1.891, 0.118, 5.876], [8.721, 7.682, 10.375], [4.352, 3.371, 7.753], [4.284, 1.82, 12.153], [10.084, 5.055, 5.744], [0.534, 0.724, 6.579], [9.679, 4.62, 10.334], [1.067, 7.062, 6.197], [0.973, 0.839, 12.684], [3.949, 3.99, 11.0], [8.748, 9.251, 8.329], [8.274, 3.358, 5.335], [9.363, 3.619, 7.774], [5.638, 2.512, 8.342], [10.452, 2.31, 10.907], [4.564, 0.474, 13.07], [4.924, 5.38, 13.0], [0.564, 3.857, 10.866], [4.597, 10.316, 5.777], [0.81, 0.624, 8.208], [6.348, 6.304, 9.082], [9.993, 1.569, 12.333], [2.927, 6.949, 14.749], [2.168, 0.381, 9.098], [7.698, 5.417, 9.077], [6.104, 10.47, 12.831], [1.606, 4.517, 9.642], [10.32, 7.398, 18.56], [8.767, 1.104, 17.744], [2.189, 1.02, 17.876], [1.974, 0.816, 23.232], [1.95, 10.442, 19.62], [3.084, 5.375, 15.302], [3.723, 7.215, 23.664], [3.723, 10.022, 23.604], [7.222, 10.024, 23.612], [7.225, 1.965, 23.662], [3.724, 4.773, 23.61], [7.151, 8.964, 19.946], [7.18, 3.865, 19.957], [5.81, 6.328, 18.123], [8.964, 4.819, 21.656], [0.533, 8.836, 19.843], [8.973, 7.541, 21.848], [8.973, 0.819, 23.234], [5.472, 10.067, 21.651], [7.124, 1.059, 19.635], [3.614, 9.041, 19.896], [5.442, 10.346, 19.498], [0.152, 0.854, 19.688], [1.974, 6.067, 23.236], [0.191, 6.034, 19.954], [5.337, 3.641, 17.936], [8.963, 10.068, 21.65], [5.516, 9.077, 17.906], [7.222, 4.775, 23.618], [5.473, 4.819, 21.655], [5.475, 0.818, 23.236], [2.124, 3.971, 17.815], [5.344, 4.912, 19.484], [3.764, 1.057, 19.89], [3.724, 1.963, 23.662], [0.224, 3.404, 22.136], [8.86, 3.684, 15.033], [1.995, 5.07, 19.578], [1.971, 4.815, 21.654], [7.402, 2.69, 15.867], [3.726, 8.653, 22.133], [1.974, 2.288, 21.845], [5.474, 7.54, 21.851], [1.971, 10.064, 21.649], [1.266, 5.44, 16.436], [9.066, 4.714, 19.576], [0.222, 10.023, 23.602], [0.225, 7.215, 23.662], [5.319, 1.142, 17.767], [0.274, 3.587, 19.973], [0.224, 8.652, 22.132], [0.256, 3.833, 15.722], [7.224, 3.408, 22.139], [8.87, 10.454, 19.395], [7.225, 7.217, 23.665], [3.724, 3.404, 22.136], [8.801, 3.763, 17.854], [7.209, 2.408, 17.885], [0.226, 1.964, 23.661], [8.972, 6.069, 23.239], [5.476, 2.291, 21.85], [8.44, 6.534, 18.998], [7.162, 7.847, 18.054], [5.475, 6.068, 23.24], [8.974, 2.292, 21.848], [0.223, 4.773, 23.607], [2.541, 6.856, 13.141], [3.723, 2.311, 18.318], [1.762, 6.599, 18.093], [1.974, 7.538, 21.847], [3.722, 6.084, 19.78], [7.223, 8.658, 22.136], [7.135, 7.852, 16.05], [8.008, 5.353, 14.41], [4.314, 0.812, 14.58], [0.234, 2.341, 17.894], [3.673, 3.6, 19.973], [8.23, 6.347, 12.168], [2.953, 3.523, 13.721], [5.896, 6.048, 15.253], [0.213, 8.375, 9.439], [4.24, 7.755, 15.212], [3.822, 7.586, 18.175], [1.524, 7.326, 15.452], [5.503, 9.722, 15.761], [10.015, 6.378, 16.795], [9.14, 7.488, 15.012], [9.012, 8.911, 18.015]]}, "structure_after_r2SCAN": {"cell_angstrom": [10.5, 10.5, 29.0], "elements": "O Si O O O O O O O O O O O Si Si Si O O Si Si O O O O Si Si O Si Si O Si O Si O O O O Si O Si Si O O O Si O O O O O Si O O O O O O O Si O Si O Si O O Si Si Si Si O O O Hf O O Hf Hf O O O O O O O O O O O O Hf O O O Hf O Hf O O O O O O Hf O Hf O O Hf Hf Hf O O Hf O O O Hf Hf O O O O Hf O Hf Hf O Hf O Hf O Hf O O Hf Hf O O O Hf O O O Hf O O O Ca O Ca Sr Ca Sr O Ca O Ca O Ca O", "tags": "0110011100010000110011011111000110010011100000101001011000011110001100111112112222211121222111121121222111221121222211221121212211222112221112121111111111111111", "positions_angstrom": [[9.02, 7.674, 6.217], [7.473, 9.886, 12.201], [3.565, 6.343, 10.53], [6.569, 7.898, 8.827], [5.704, 0.952, 7.868], [3.304, 9.924, 12.406], [7.805, 8.53, 12.95], [8.778, 0.409, 12.128], [7.184, 9.766, 6.279], [5.627, 4.313, 5.651], [6.888, 3.154, 7.535], [9.439, 2.586, 13.394], [9.786, 10.264, 6.176], [10.114, 6.482, 6.555], [3.222, 9.884, 6.497], [6.782, 3.162, 5.907], [10.158, 6.526, 13.057], [0.838, 8.73, 12.311], [4.653, 4.762, 6.916], [9.652, 3.538, 6.191], [5.956, 5.941, 10.604], [1.055, 6.672, 10.819], [3.261, 10.345, 8.049], [5.555, 2.404, 9.923], [4.613, 5.468, 11.453], [2.167, 5.971, 9.869], [1.717, 10.008, 10.359], [0.992, 7.082, 12.449], [9.175, 4.836, 8.813], [6.327, 1.685, 5.417], [5.993, 0.391, 6.344], [7.131, 9.801, 10.564], [1.741, 10.025, 12.057], [0.166, 2.249, 6.05], [3.303, 5.57, 6.492], [1.314, 4.058, 12.162], [5.41, 5.811, 7.882], [2.508, 6.942, 6.909], [2.928, 1.705, 9.781], [4.101, 2.46, 10.683], [7.747, 8.683, 9.606], [2.224, 7.022, 8.501], [3.272, 8.268, 6.416], [9.987, 6.098, 8.147], [8.67, 9.215, 6.707], [1.891, 0.118, 5.876], [8.687, 7.679, 10.384], [4.352, 3.371, 7.753], [4.178, 1.793, 12.132], [10.084, 5.055, 5.744], [0.534, 0.724, 6.579], [9.686, 4.565, 10.311], [1.067, 7.062, 6.197], [0.923, 0.795, 12.671], [3.99, 4.015, 11.0], [8.748, 9.251, 8.329], [8.274, 3.358, 5.335], [9.363, 3.619, 7.774], [5.638, 2.512, 8.342], [10.428, 2.241, 10.854], [4.473, 0.448, 13.02], [5.045, 5.58, 12.946], [0.567, 3.784, 10.821], [4.597, 10.316, 5.777], [0.81, 0.624, 8.208], [6.348, 6.304, 9.082], [9.928, 1.553, 12.299], [2.889, 6.828, 14.559], [2.168, 0.381, 9.098], [7.698, 5.417, 9.077], [6.023, 10.461, 12.807], [1.604, 4.464, 9.583], [10.281, 7.212, 18.269], [8.738, 0.959, 17.431], [2.176, 0.849, 17.512], [1.939, 0.625, 22.876], [1.941, 10.26, 19.282], [3.008, 5.226, 15.011], [3.688, 7.024, 23.308], [3.688, 9.831, 23.249], [7.186, 9.833, 23.257], [7.19, 1.774, 23.307], [3.688, 4.582, 23.254], [7.141, 8.787, 19.607], [7.162, 3.647, 19.533], [5.788, 6.136, 17.75], [8.928, 4.628, 21.3], [0.461, 8.664, 19.515], [8.937, 7.35, 21.493], [8.937, 0.628, 22.879], [5.437, 9.876, 21.295], [7.102, 0.867, 19.317], [3.559, 8.86, 19.541], [5.41, 10.179, 19.191], [0.139, 0.665, 19.334], [1.938, 5.876, 22.881], [0.144, 5.833, 19.639], [5.265, 3.486, 17.574], [8.927, 9.877, 21.295], [5.469, 8.9, 17.632], [7.186, 4.584, 23.262], [5.437, 4.628, 21.3], [5.439, 0.626, 22.88], [2.136, 3.794, 17.491], [5.304, 4.736, 19.138], [3.723, 0.888, 19.555], [3.688, 1.772, 23.307], [0.189, 3.212, 21.781], [8.796, 3.646, 15.091], [1.971, 4.894, 19.257], [1.936, 4.624, 21.298], [7.272, 2.532, 15.589], [3.69, 8.462, 21.778], [1.939, 2.097, 21.489], [5.438, 7.349, 21.495], [1.936, 9.872, 21.294], [1.235, 5.277, 16.162], [9.034, 4.524, 19.207], [0.186, 9.832, 23.246], [0.189, 7.024, 23.307], [5.314, 0.968, 17.447], [0.224, 3.397, 19.581], [0.189, 8.461, 21.777], [0.4, 3.588, 15.416], [7.188, 3.217, 21.784], [8.857, 10.264, 19.055], [7.19, 7.026, 23.309], [3.689, 3.213, 21.78], [8.779, 3.656, 17.356], [7.128, 2.218, 17.588], [0.19, 1.773, 23.306], [8.937, 5.878, 22.884], [5.44, 2.1, 21.495], [8.396, 6.355, 18.704], [7.115, 7.677, 17.779], [5.439, 5.877, 22.885], [8.938, 2.101, 21.493], [0.187, 4.582, 23.252], [2.509, 6.853, 12.958], [3.692, 2.142, 17.985], [1.712, 6.436, 17.807], [1.938, 7.346, 21.491], [3.703, 5.912, 19.414], [7.188, 8.466, 21.781], [7.075, 7.76, 15.792], [7.956, 5.255, 14.348], [4.133, 0.741, 14.524], [0.231, 2.138, 17.58], [3.65, 3.428, 19.632], [8.053, 6.302, 12.22], [2.401, 2.983, 13.963], [5.841, 5.871, 15.17], [0.19, 8.365, 9.49], [4.16, 7.624, 15.132], [3.774, 7.418, 17.811], [1.463, 7.204, 15.232], [5.499, 9.596, 15.547], [9.948, 6.115, 16.517], [9.129, 7.503, 14.921], [8.992, 8.721, 17.635]]}, "run_times": ["melt and quench of 2 cells with the learned potential PET-MAD, 64 runs (160 atoms): 1,913 to 5,039 s each on 4 vCPUs (AMD EPYC, Intel Xeon).", "r²SCAN relaxation, 128 runs (160 atoms): 140 to 830 s each on 16 vCPUs (AMD EPYC, Intel Xeon).", "HSE06 single point, 4 runs (160 atoms): 437 to 638 s each on 16 vCPUs (AMD EPYC)."]}